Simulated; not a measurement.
{"formula": "PaNS", "space_group": "P4/nmm", "property": "relaxed structure and formation energy", "method": {"name": "r²SCAN", "program": "dft", "known_error": "On compounds of Pa to Cm in our tests, with or without rVV10, it missed over 50 measured formation enthalpies by 0.07 to 0.08 eV per atom and 147 volumes by 2.2% on average. Its competing phases and elements may have used any of our builds. Put on one zero, their energies agreed within 0.13 meV per atom in nine of ten, but about one magnetic run in fifty ended in another state."}, "notes": ["A learned potential took the relaxation's first steps, and DFT finished it. No distortion of lower symmetry was looked for, except any that an order of spins or orbitals brings, so the crystal may be unstable against one.", "The values with spin–orbit coupling rest on a further run, with no atom moved. All the others leave it out. With Pa to Cm we haven't tested the coupling's effect on the formation energy against measurement, and it can differ much between functionals and between programs.", "The hull is built from a list of measured and predicted phases of these elements, in the same method. Most of those were relaxed by a learned potential and then loosely by DFT, which in a few left the potential's cell as it was.", "In our tests the cohesive energies of Th to Cm missed by up to 1 eV per atom.", "Our list of phases has no other structure of this formula, so none was compared.", "Few compounds of Pa have been made, so a missing competing phase is likelier than usual.", "Protactinium has no stable isotope, so this crystal is radioactive.", "Its two gaps alone don't show whether spin–orbit coupling has inverted the bands.", "With spin–orbit coupling a gap in r²SCAN is usually too narrow, unless the bands are inverted, so it needn't be nearer the real one than the gap without."], "caution": "Some of these results are doubtful; see the notes after them.", "values": {"formation_energy_eV_per_atom": -2.117, "energy_above_hull_meV_per_atom": 0, "cohesive_energy_eV_per_atom": 6.82, "band_gap_eV": 0.24, "gap_is_direct": true, "least_direct_gap_eV": 0.24, "density_g_per_cm3": 9.36, "volume_Å3_per_atom": 16.39, "magnetic_order": "none", "formation_energy_with_spin_orbit_eV_per_atom": -2.139, "band_gap_with_spin_orbit_eV": 0.12, "least_direct_gap_with_spin_orbit_eV": 0.12, "dimensions_of_bonding": 3, "is_polar": false, "nearest_neighbours_Å": {"Pa–N": 2.28, "Pa–S": 2.98}, "neighbours": {"Pa": "4 N at 2.28 Å and 5 S at 2.98 Å [1 more S at 3.69 Å]", "N": "4 Pa at 2.28 Å", "S": "5 Pa at 2.98 Å"}, "shortest_distances_of_other_pairs_Å": {"Pa–Pa": 3.67}, "lowest_mixture_of_other_formulas": [{"formula": "Pa7N12", "space_group": "R-3", "share_of_atoms": 0.487, "formation_energy_eV_per_atom": -1.9, "structure_is_by_analogy": true}, {"formula": "Pa2S5", "space_group": "C2/c", "share_of_atoms": 0.449, "formation_energy_eV_per_atom": -1.766, "structure_is_from": "Alexandria"}, {"formula": "Pa2N2S", "space_group": "P-3m1", "share_of_atoms": 0.064, "formation_energy_eV_per_atom": -2.1, "structure_is_by_analogy": true}], "energy_above_that_mixture_meV_per_atom": -265}, "structure": {"origin_choice": 2, "cell": {"a": 3.839, "c": 6.673}, "sites": [["Pa", "2c", 0.25, 0.25, 0.1854], ["N", "2a", 0.75, 0.25, 0], ["S", "2c", 0.25, 0.25, 0.6317]], "relaxed_in": "r²SCAN", "before_relaxation": {"source": "a calculated one from the Open Quantum Materials Database", "space_group": "P4/nmm", "origin_choice": 2, "cell": {"a": 3.83, "c": 6.672}, "sites": [["Pa", "2c", 0.25, 0.25, 0.186], ["N", "2a", 0.75, 0.25, 0], ["S", "2c", 0.25, 0.25, 0.6307]]}}, "notes_on_the_results": {"notes": ["With a gap as narrow as this crystal's, r²SCAN can put the wrong valley lowest, as it does in Ge.", "Through its 4 N and 5 S, Pa shares faces with 4 Pa, edges with 8 Pa, and corners with 4 Pa.", "The formation energy is relative to tetragonal Pa, N₂ molecules and orthorhombic S₈.", "The relaxed crystal is itself among the listed phases, one from OQMD.", "No moments survive from a start with parallel spins.", "The band gap is direct, at Γ.", "In r²SCAN, a gap as narrow as this crystal's is often half the real one, or less."]}, "run_times": {"relaxation_and_ground_state": ["The learned potential PET-MAD, first guess at the structure, which DFT may not use (6 atoms): 10 s on 4 vCPUs (AMD EPYC).", "r²SCAN single point, 6 runs (6 atoms): from 3 s (128 k-points) to 12 s (512 k-points) on 4 vCPUs, summing to 38 s.", "r²SCAN relaxation (6 atoms, 192 k-points, 6 steps): 6 s on 4 vCPUs (AMD EPYC).", "r²SCAN single point with band energies, 3 runs (6 atoms, 216 k-points): from 3 s (bands at 3 k-points) to 15 s (bands at 126 k-points) on 4 vCPUs, summing to 21 s.", "r²SCAN+SOC single point with band energies (6 atoms, 128 k-points, bands at 11 k-points): 18 s on 4 vCPUs (Intel Xeon).", "r²SCAN+SOC single point with band energies (6 atoms, 128 k-points, with a search for the band edges over many further k-points): 4 s on 16 vCPUs (AMD EPYC).", "Together these used 7.3 vCPU-minutes."]}}